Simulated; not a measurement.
{"material": "PdSn on CdTe(001)", "family": "metallic compounds on III–V and II–VI semiconductors", "design": {"semiconductor": "CdTe", "face": "(001)", "contact": "PdSn"}, "name": "PdSn on CdTe(001)", "semiconductor": "CdTe", "semiconductor_face": "(001)", "contact": "PdSn", "contact_structure": "relaxed from COD 9008938", "contact_space_group": "Pnma", "spin": "none, so any magnetic order is left out", "terminating_element": null, "segregated_element": null, "method": "Periodic cells of alternating semiconductor and contact, each with two interfaces and its own orientation of the contact, which takes the strain. The learned potential PET-MAD chose each cell's endings and arrangement. Our DFT code then relaxed all but the semiconductor's middle in r²SCAN (PAW, 480 eV). A barrier joins r²SCAN's Fermi level to the bulk's HSE06 band edges through the electrostatic potential in that middle, with spin–orbit coupling in the valence edge. It and the interface energy are means of the cell's two interfaces. The interface energy is against the bulk semiconductor and the strained contact, whose strain energy is the learned potential's, at the chemical potentials given, which are in the middle of any range that is left free, and against the pure element for any added atoms. That with no reservoir has each cell at the potentials that favour it least, of those that the two crystals allow. A relaxation has settled once its forces are under 0.12 eV/Å and the next step promises under 0.03 eV, or once they are under 0.35 eV/Å and two steps have gained under 0.03 eV.", "check_against_measurements": {"summary": "This method failed its comparison with measurements on such contacts. Against 47 published barriers of cleanly laid contacts on III–V crystals, nearly all pure metals and two on an antimony-covered face, it was 0.30 eV off (root mean square), and 0.19 eV too low on average. The difference between two contacts on one crystal was 0.22 eV off, which is worse than the 0.17 eV of predicting none, though the difference between two semiconductors under one metal did beat that. These compounds, the ordered alloys and interface energies are unchecked. So these values are this method's, and aren't known to be a real contact's.", "properties": {}}, "notes": ["with one cell, the barrier is that of the arrangement found, and another search could give a different one", "every interface is clean and at 0 K; the search lets the outer 3 to 4 Å of each crystal mix, which for a reactive metal can take up most or all of the contact, as that may be only 11 Å thick", "the search is short and can miss the lowest arrangement, and the barriers have no image lowering or band bending", "the k-mesh is shifted to leave out the zone's centre, so states at a band's very edge aren't sampled; a negative barrier means that the Fermi level lies in the band, and its size is rough", "VASP supplied the band edges' small steps from the k-mesh to the true extrema, and the spin–orbit shift", "the comparison with measurements above has no II–VI crystal; in a separate one, electron barriers on ZnS, ZnTe and CdTe were nearly 0.4 eV too low"], "caution": "Some of these results are doubtful; see the notes after them.", "electron_barrier_eV": 0.47, "hole_barrier_eV": 0.77, "hse06_band_gap_eV": 1.24, "interface_energy_J_per_m2": 0.68, "interface_energy_with_no_reservoir_J_per_m2": 1.11, "values_are": "means over the cells", "cells_without_a_result": 0, "barrier_standard_error_eV": 0.14, "barrier_standard_error_is": "from the 0.14 eV by which such a contact's cells usually scatter", "chemical_potentials_against_the_elements_eV": {"Cd": -0.57, "Te": -0.57, "Pd": -0.57, "Sn": -0.57}, "cells": [{"contact_face": "(010)", "contact_strains_percent": [7.0, 1.6], "area_angstrom2": 43.0, "formula": "Cd14Pd18Sn16Te16", "electron_barrier_eV": 0.47, "hole_barrier_eV": 0.77, "interface_energy_J_per_m2": 0.68, "k_mesh": [4, 4, 1], "largest_force_eV_per_angstrom": 0.056, "relaxation_settled": true, "thickest_mixed_layer_angstrom": 0.0, "contact_atoms": 34, "contact_atoms_over_3.6_angstrom_from_the_semiconductors": 26, "structure_from_the_learned_potential": {"lattice_angstrom": [[4.639, 4.639, 0.0], [-4.639, 4.639, 0.0], [0.626, 0.574, 40.052]], "species": ["Sn", "Pd", "Sn", "Pd", "Pd", "Sn", "Sn", "Pd", "Pd", "Te", "Te", "Cd", "Cd", "Te", "Te", "Cd", "Cd", "Te", "Te", "Cd", "Cd", "Te", "Te", "Cd", "Cd", "Te", "Te", "Cd", "Cd", "Te", "Te", "Cd", "Cd", "Te", "Te", "Cd", "Cd", "Te", "Te", "Pd", "Pd", "Sn", "Sn", "Pd", "Pd", "Sn", "Pd", "Sn", "Sn", "Sn", "Pd", "Pd", "Pd", "Sn", "Pd", "Sn", "Sn", "Sn", "Pd", "Pd", "Pd", "Sn", "Pd", "Sn"], "cartesian_positions_angstrom": [[-2.602, 3.805, -15.461], [-2.403, 6.525, -15.536], [1.314, 4.629, -15.363], [4.019, 4.817, -15.412], [-0.788, 4.662, -13.701], [-0.453, 7.346, -13.715], [0.277, 2.108, -13.657], [2.189, 6.506, -13.55], [-2.313, 6.624, -11.996], [2.28, 4.598, -11.501], [-2.332, 4.042, -11.469], [-0.036, 0.126, -9.871], [-0.041, 4.674, -9.826], [0.0, 7.017, -8.242], [0.03, 2.358, -8.163], [-2.329, 2.313, -6.57], [2.366, 2.315, -6.545], [-2.32, 4.639, -4.92], [2.32, 4.639, -4.92], [4.639, 4.639, -3.28], [0.0, 4.639, -3.28], [0.0, 2.32, -1.64], [0.0, 6.959, -1.64], [2.32, 6.959, 0.0], [2.32, 2.32, 0.0], [-2.32, 4.639, 1.64], [2.32, 4.639, 1.64], [4.639, 4.639, 3.28], [0.0, 4.639, 3.28], [0.0, 2.32, 4.92], [0.0, 6.959, 4.92], [2.326, 6.915, 6.545], [2.33, 2.342, 6.571], [-2.374, 4.617, 8.158], [2.24, 4.646, 8.248], [4.586, 4.706, 9.826], [-0.158, 4.675, 9.876], [0.65, 2.349, 11.452], [0.085, 7.01, 11.48], [-1.933, 2.338, 11.976], [-1.8, 7.113, 13.539], [-2.051, 4.386, 13.64], [1.988, 5.11, 13.696], [0.029, 0.795, 13.675], [-0.119, 5.272, 15.398], [0.074, 7.981, 15.35], [-1.822, 2.42, 15.513], [0.894, 2.613, 15.438], [-2.022, 4.442, 17.281], [1.892, 5.143, 17.266], [-0.051, 0.706, 17.267], [-1.736, 7.125, 17.291], [-0.099, 5.31, 19.097], [0.86, 2.625, 19.091], [-1.829, 2.408, 19.096], [0.141, 8.003, 19.108], [-1.983, 4.42, 20.942], [1.914, 5.134, 20.925], [-0.031, 0.736, 20.933], [-1.768, 7.106, 20.94], [-0.067, 5.328, 22.77], [0.835, 2.659, 22.752], [-1.848, 2.371, 22.737], [0.137, 8.027, 22.766]]}, "structure_relaxed_in_r2scan": {"lattice_angstrom": [[4.639, 4.639, 0.0], [-4.639, 4.639, 0.0], [0.628, 0.558, 40.0]], "species": ["Sn", "Pd", "Sn", "Pd", "Pd", "Sn", "Sn", "Pd", "Pd", "Te", "Te", "Cd", "Cd", "Te", "Te", "Cd", "Cd", "Te", "Te", "Cd", "Cd", "Te", "Te", "Cd", "Cd", "Te", "Te", "Cd", "Cd", "Te", "Te", "Cd", "Cd", "Te", "Te", "Cd", "Cd", "Te", "Te", "Pd", "Pd", "Sn", "Sn", "Pd", "Pd", "Sn", "Pd", "Sn", "Sn", "Sn", "Pd", "Pd", "Pd", "Sn", "Pd", "Sn", "Sn", "Sn", "Pd", "Pd", "Pd", "Sn", "Pd", "Sn"], "cartesian_positions_angstrom": [[-2.616, 3.869, -15.436], [-2.422, 6.544, -15.588], [1.349, 4.611, -15.328], [4.042, 4.834, -15.414], [-0.778, 4.644, -13.698], [-0.474, 7.308, -13.773], [0.276, 2.094, -13.652], [2.18, 6.546, -13.518], [-2.296, 6.618, -12.015], [2.28, 4.582, -11.496], [-2.325, 4.048, -11.47], [-0.047, 0.136, -9.879], [-0.04, 4.659, -9.832], [0.002, 7.011, -8.251], [0.031, 2.351, -8.147], [-2.337, 2.315, -6.57], [2.373, 2.316, -6.547], [-2.32, 4.639, -4.92], [2.32, 4.639, -4.92], [4.639, 4.639, -3.28], [0.0, 4.639, -3.28], [0.0, 2.32, -1.64], [0.0, 6.959, -1.64], [2.32, 6.959, 0.0], [2.32, 2.32, 0.0], [-2.32, 4.639, 1.64], [2.32, 4.639, 1.64], [4.639, 4.639, 3.28], [0.0, 4.639, 3.28], [0.0, 2.32, 4.92], [0.0, 6.959, 4.92], [2.324, 6.912, 6.549], [2.326, 2.347, 6.571], [-2.359, 4.618, 8.147], [2.255, 4.646, 8.255], [4.606, 4.7, 9.834], [-0.156, 4.691, 9.893], [0.649, 2.34, 11.462], [0.108, 7.014, 11.492], [-1.921, 2.316, 12.002], [-1.84, 7.114, 13.523], [-2.03, 4.38, 13.651], [2.031, 5.128, 13.763], [0.057, 0.794, 13.688], [-0.124, 5.252, 15.415], [0.094, 7.948, 15.328], [-1.84, 2.434, 15.582], [0.836, 2.627, 15.435], [-2.009, 4.483, 17.311], [1.89, 5.16, 17.286], [-0.039, 0.685, 17.234], [-1.778, 7.178, 17.239], [-0.094, 5.3, 19.133], [0.836, 2.617, 19.069], [-1.864, 2.42, 19.069], [0.112, 7.981, 19.065], [-1.98, 4.437, 20.94], [1.933, 5.159, 20.938], [-0.026, 0.728, 20.872], [-1.783, 7.136, 20.936], [-0.042, 5.309, 22.773], [0.793, 2.641, 22.692], [-1.901, 2.405, 22.763], [0.118, 8.019, 22.716]]}}], "notes_on_the_results": {"notes": ["in cell 1 the two interfaces together are rich in the semiconductor's anions, as the search could choose among a face's endings and add atoms; a real contact with fewer to draw on could have another barrier", "the search could add or remove atoms at the chemical potentials given, as if from a reservoir, and the interface energy includes what that gained; had the two crystals been their only source, with pure elements left over, the same cells would give 1.11 J/m², or less if those elements reacted in turn", "the calculated gap is 0.2 to 0.4 eV narrower than the measured one"]}, "run_times": ["structure search with the learned potential PET-MAD (64 atoms): 579 s on 16 vCPUs (AMD EPYC).", "r²SCAN relaxation in our DFT code (64 atoms): 134 s on 16 vCPUs (Intel Xeon).", "r²SCAN single point in our DFT code (64 atoms): 313 s on 16 vCPUs (Intel Xeon)."]}